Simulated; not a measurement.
{"series": "A radical breaks one of a surface atom's bonds (the etchant: X; the surface: Si(100)-(2×1), with one X on each dimer atom; the site: 1; the bond: to *SiX (a dimer bond); the atom's end groups: X; the atom's bonds to the solid: 3; the atom that the radical attacks: the reacting one; the O atoms in its back bonds: 2)", "what_changes": "the halogen X", "about": "These values are gathered from the members' own records, and the series may have further members that aren't given here. A pair of members is compared in the methods that have both. The methods disagree on it if two put it in opposite orders, each by more than any stated margin, and it's otherwise too close to tell if one is within that margin. Signs are counted likewise. A percentage is null where the mean size is within the margin. Agreement between methods doesn't show that they're right.", "quantities": [{"quantity": "the largest rise on the whole way from the reactants to the products, any desorption included, in eV", "methods_and_checks": ["Plane-wave PAW DFT on slabs in the DFT code, with no zero-point terms. A learned potential proposed the structures, r²SCAN+rVV10 converged them, and any other method is a single point on those. For five abstractions of H from silanes and germane by H or Br atoms in the gas, whose measured activation energies are 0.03 to 0.22 eV, r²SCAN+rVV10 and HSE06-D3(BJ) gave no barrier, and CCSD(T) on r²SCAN+rVV10's paths was 67% too low, so all missed our mark. The highest step of one atom's removal didn't predict the measured activation energies of eight whole etches of Si and SiO₂, and missed our mark. Three of those, all by halogens or their atoms, had a stage for which no path to a stable product was found, and the other five were off by 0.8 eV on average (about 80%). RPBE has no dispersion term, so can put a state that dispersion binds, as it does a large adsorbed molecule, far too high. The methods' agreement is therefore also counted without it. A value “on a cluster” is a hybrid's on the slab, corrected to the named method on a cluster that is cut from it, and so isn't independent of that hybrid's."]}, {"quantity": "the reaction energy, in eV", "methods_and_checks": ["Plane-wave PAW DFT on slabs in the DFT code, with no zero-point terms. A learned potential proposed the structures, r²SCAN+rVV10 converged them, and any other method is a single point on those. For five abstractions of H from silanes and germane by H or Br atoms in the gas, whose measured activation energies are 0.03 to 0.22 eV, r²SCAN+rVV10 and HSE06-D3(BJ) gave no barrier, and CCSD(T) on r²SCAN+rVV10's paths was 67% too low, so all missed our mark. The highest step of one atom's removal didn't predict the measured activation energies of eight whole etches of Si and SiO₂, and missed our mark. Three of those, all by halogens or their atoms, had a stage for which no path to a stable product was found, and the other five were off by 0.8 eV on average (about 80%). RPBE has no dispersion term, so can put a state that dispersion binds, as it does a large adsorbed molecule, far too high. The methods' agreement is therefore also counted without it. A value “on a cluster” is a hybrid's on the slab, corrected to the named method on a cluster that is cut from it, and so isn't independent of that hybrid's."], "members": [{"member": "F", "note": "Its own record lists a doubt.", "r²SCAN+rVV10": -4.44, "CCSD(T) on a cluster": -4.35, "HSE06-D3(BJ)": -4.19, "rev-vdW-DF2": -4.5, "RPBE": -3.96, "ωB97M-V": -4.31}, {"member": "Cl", "note": "Its own record lists a doubt.", "r²SCAN+rVV10": -2.1, "CCSD(T) on a cluster": -1.91, "HSE06-D3(BJ)": -2.02, "rev-vdW-DF2": -2.03, "RPBE": -1.32, "ωB97M-V on a cluster": -2.05}], "agreement": {"margin": 0.03, "all methods but CCSD(T) on a cluster and RPBE and ωB97M-V on a cluster": {"on_each_member's_sign": {"agree": 2, "disagree": 0}, "on_each_pair's_order": {"agree": 1, "disagree": 0}}, "all methods": {"on_each_member's_sign": {"agree": 2, "disagree": 0}, "on_each_pair's_order": {"agree": 1, "disagree": 0}}, "HSE06-D3(BJ) against r²SCAN+rVV10": {"on_each_member's_sign": {"agree": 2, "disagree": 0}, "on_each_pair's_order": {"agree": 1, "disagree": 0}, "mean_difference": 0.165, "mean_absolute_difference_as_percent_of_the_mean_size": 5.0, "mean_absolute_difference_in_changes_between_members_as_percent_of_their_mean_size": 7.3}, "rev-vdW-DF2 against r²SCAN+rVV10": {"on_each_member's_sign": {"agree": 2, "disagree": 0}, "on_each_pair's_order": {"agree": 1, "disagree": 0}, "mean_difference": 0.005, "mean_absolute_difference_as_percent_of_the_mean_size": 2.0, "mean_absolute_difference_in_changes_between_members_as_percent_of_their_mean_size": 5.6}, "CCSD(T) on a cluster against r²SCAN+rVV10": {"on_each_member's_sign": {"agree": 2, "disagree": 0}, "on_each_pair's_order": {"agree": 1, "disagree": 0}, "mean_difference": 0.14, "mean_absolute_difference_as_percent_of_the_mean_size": 4.3, "mean_absolute_difference_in_changes_between_members_as_percent_of_their_mean_size": 4.3}, "RPBE against r²SCAN+rVV10": {"on_each_member's_sign": {"agree": 2, "disagree": 0}, "on_each_pair's_order": {"agree": 1, "disagree": 0}, "mean_difference": 0.63, "mean_absolute_difference_as_percent_of_the_mean_size": 19.3, "mean_absolute_difference_in_changes_between_members_as_percent_of_their_mean_size": 12.8}}}]}